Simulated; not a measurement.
{"formula": "LiInTe2", "space_group": "Pna2_1", "property": "electric field gradients and quadrupole couplings", "method": {"name": "r²SCAN+rVV10", "program": "dft", "known_error": "In our tests on 74 crystals, 83 quadrupole couplings of various elements lay typically 10% from the measured ones, and within 25% four times in five, though small ones can be far off."}, "notes": ["The gradients are for atoms at rest. Vzz is the tensor's principal value of largest size. A coupling is the size of eQVzz/h, for the isotope's tabulated quadrupole moment Q (Stone, IAEA, INDC(NDS)-0833, 2021). A site's number counts its element's sites in the structure's order.", "Spin–orbit coupling is left out, which can move the gradients at and beside In and Te. In our tests it moved some heavy elements' by next to nothing, and Bi's in Bi₂Se₃ by over half.", "The remaining notes are on the crystal's structure and ground state.", "The gap in r²SCAN+rVV10 is typically 20 to 30% too narrow, by our tests.", "With spin–orbit coupling a gap in r²SCAN+rVV10 is usually too narrow, so it needn't be nearer the real one than the gap without."], "values": {"sites": {"Li": {"Vzz_1e21_V_per_m2": 0.013, "asymmetry": 0.46, "isotope": "7Li", "quadrupole_coupling_size_MHz": 0.013, "highest_NQR_line_MHz": 0.007}, "In": {"Vzz_1e21_V_per_m2": -0.7, "asymmetry": 0.28, "Vzz_axis": "at 46° to its shortest bond (to Te)", "isotope": "115In", "quadrupole_coupling_size_MHz": 13.1, "highest_NQR_line_MHz": 2.16}, "Te1": {"Vzz_1e21_V_per_m2": -37.6, "asymmetry": 0.68}, "Te2": {"Vzz_1e21_V_per_m2": -36.8, "asymmetry": 0.62}}}, "structure": {"cell": {"a": 7.786, "b": 9.092, "c": 7.408}, "sites": [["Li", "4a", 0.0884, 0.1223, 0], ["In", "4a", 0.0783, 0.6256, 0.0014], ["Te", "4a", 0.0799, 0.6311, 0.3798], ["Te", "4a", 0.084, 0.1213, 0.3714]], "relaxed_in": "r²SCAN+rVV10", "starting_structure": "a guess, made by putting other elements into another crystal's structure, and relaxing or resizing it with learned potentials"}, "ground_state": {"method": "r²SCAN+rVV10", "program": "dft", "energy_above_hull_meV_per_atom": 0, "magnetic_order": "none"}, "notes_on_the_results": {"notes": ["By Löwdin's projections, In's p orbital along the axis of Vzz holds 0.58 electrons, and the two across it 0.57 each on average. These counts move charge from anions to cations, so they compare only between sites with like neighbours, and to about 0.03 electron. In our tests an imbalance of under 0.2 electron followed the gradient poorly."]}, "run_times": {"this_property": ["r²SCAN+rVV10 single point with electric field gradients (16 atoms, 80 k-points): 26 s on 16 vCPUs (Intel Xeon).", "r²SCAN+rVV10 single point (16 atoms, 80 k-points): 44 s on 16 vCPUs (Intel Xeon).", "Together these used 19 vCPU-minutes."]}}